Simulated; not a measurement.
{"step": "CH* → C* + H*", "face": "NiSi₂(111)", "about": "Part of a network of reactions for the thermal atomic layer deposition of NiSi2 on itself. The slab was cut from the crystal at rev-vdW-DF2's lattice (a = 5.437 Å), and is 10.9 Å thick, with its lowest 50% of atoms held and Si outermost. In rev-vdW-DF2 it had the lowest surface energy of 18 endings of 9 low-index faces that aren't polar, each in its smallest cell, at chemical potentials midway between those of the film's equilibria with its two neighbouring solids. In rev-vdW-DF2's tests of this slab with Cl, CO and an adatom, a finer k-mesh than the energies' moved an energy of adsorption by up to 0.02 eV (2.5%), a wider cell (where the site was the same) by 0.009 eV (1.1%), and more held layers by 0.01 eV (1.2%), where the percentages are of those energies' mean size.", "method": "Plane-wave PAW DFT in our DFT code. rev-vdW-DF2 made the structures and vibrations, from starts that learned potentials proposed, and r²SCAN+rVV10, optB88-vdW and RPBE are single points on those structures. optB88-vdW is close kin to rev-vdW-DF2, so their agreement shows little, and RPBE has no dispersion, so it binds large fragments too weakly. A star marks what is adsorbed. Each fragment is alone in its cell on a clean face, where a film that grows is crowded and rough. Energies are electronic, with no zero-point energy unless they say so. The slab is Ni36Si72, with its lowest 54 atoms held, in a cell of 1.15 nm² by 25 Å, with a dipole correction. Its k-mesh is 2×2 shifted for structures and 3×3 shifted for energies, which are extrapolated from a Gaussian smearing of 0.2 eV. Each energy had a search for lower electronic states. rev-vdW-DF2's also tested for a magnet, and the other methods have spin only where it found one. Wavenumbers are with the slab held still, so by the reduced mass the stretch of a bond to one of its atoms is too low, by up to about half where that atom is much the lighter. Reactants and products are each at their lowest found, and apart, from runs that aren't among those timed here. Atoms count as bonded within 1.22 times the sum of their covalent radii plus 0.1 Å, and hollows of different stacking aren't told apart.", "search": "The learned potential PET-MAD began 18 scans and 40 guesses with the bonds half made, and refined the lowest, which it also tried at 24 other places. Another learned potential climbed from 32 copies of the lowest tops. DFT tried 1 of the lowest paths, and a lower one may exist. Moves between sites and conformers are taken to be faster than the step. One calculator jumped between all these structures, which is the likely cause of any warning on its trajectory's energy.", "known_errors": ["Against 15 barriers of small molecules on Ru, Rh, Ir and NiAl, derived from measurements (three are those of functionals that match molecular beams, one of them RPBE), the mean absolute error was 0.41 eV (46% of the mean size) in rev-vdW-DF2, 0.50 (55%) in r²SCAN+rVV10, 0.35 (39%) in optB88-vdW and 0.16 (18%) in RPBE. On average rev-vdW-DF2 put the 7 from the gas 0.56 eV (77%) too low, the 5 splittings on the surface 0.29 eV (31%) too low and the 3 recombinations 0.28 eV (22%) too high. In rev-vdW-DF2, 29 differences between them of over 0.2 eV (0.87 on average) were 58% off, and 86% had the right sign. So rev-vdW-DF2 missed our pass mark (0.2 eV and 25%, with differences under 50% off and 85% right in sign). RPBE met it. Trends between faces are barely tested. No measured case had a halogen, a precursor or a large ligand, or was on Mo or a silicide.", "A random 162 steps were searched again on PET-MAD alone, about three times as hard and from another seed. In rev-vdW-DF2 its top was over 0.1 eV lower (about 14% of a typical barrier) in 24, and that much higher in 11. Only 10 of the lower ones were converged saddles that lead to the products, and those were at most 0.5 eV lower.", "As a test of the program alone, VASP made r²SCAN+rVV10 single points on the same structures for 1099 steps of smaller fragments without spin. Its barriers differed from our DFT code's by a mean 0.004 eV (0.6% of their mean size), and by at most 0.03."], "outcome": "The top is a saddle that was converged on DFT's forces, with a negative curvature along its mode. DFT relaxations from its two sides gave the structures before and after it. Those could stop at 0.05 eV/Å, so either may be a shelf and no true minimum.", "top_above_the_reactants_eV": {"rev-vdW-DF2": 1.71, "r²SCAN+rVV10": 1.83, "optB88-vdW": 1.7, "RPBE": 1.71, "range": "0.13 eV, 7% of their mean size (0.13 eV without RPBE)"}, "reaction_energy_eV": {"rev-vdW-DF2": 1.03, "r²SCAN+rVV10": 1.15, "optB88-vdW": 0.96, "RPBE": 0.96, "range": "0.19 eV, 19% of their mean size (0.19 eV without RPBE)", "signs": "agree"}, "rates": {"about": "By transition-state theory, at kT/h over the highest in free energy of the top and the two sides, with no tunnelling, diffusion or count of equivalent paths. Where two fragments meet, a constant is per site, and is to be multiplied by both coverages. The adsorbate's atoms vibrate harmonically on a rigid slab, with imaginary modes and those under 50 cm⁻¹ raised to that, which understates the entropy of what is loosely bound.", "°C": [200, 300, 400], "forward": {"rev-vdW-DF2_zero_point_change_to_the_top_eV": -0.15, "rev-vdW-DF2_prefactor_over_the_top_at_300_°C_per_s": "1.2e+13", "log10_rate_constant_per_s": {"rev-vdW-DF2": [-3.6, -0.7, 1.5], "r²SCAN+rVV10": [-4.9, -1.7, 0.6], "optB88-vdW": [-3.5, -0.5, 1.5], "RPBE": [-3.6, -0.6, 1.5], "range": [1.4, 1.2, 0.9], "range_without_RPBE": [1.4, 1.2, 0.9]}}, "backward": {"rev-vdW-DF2_zero_point_change_to_the_top_eV": -0.06, "rev-vdW-DF2_prefactor_over_the_top_at_300_°C_per_s": "1.0e+13", "log10_rate_constant_per_s": {"rev-vdW-DF2": [6.3, 7.5, 8.3], "r²SCAN+rVV10": [6.3, 7.5, 8.4], "optB88-vdW": [5.6, 6.9, 7.9], "RPBE": [5.6, 6.9, 7.9], "range": [0.7, 0.6, 0.5], "range_without_RPBE": [0.7, 0.6, 0.5]}}}, "in_rev-vdW-DF2": {"apart": {"CH*": "C to 1 Ni and 2 Si", "C*": "C to 1 Ni and 3 Si", "H*": "H to 1 Si"}, "along_the_path": {"before": {"eV_against_the_top_on_the_structures_mesh": -1.73, "parting_C1–H2_Å": 1.1, "bonded": "C to 1 Ni and 2 Si"}, "top": {"eV_against_the_top_on_the_structures_mesh": 0.0, "parting_C1–H2_Å": 1.95, "bonded": "C to 1 Ni and 2 Si; H to 1 Si"}, "after": {"eV_against_the_top_on_the_structures_mesh": -0.19, "parting_C1–H2_Å": 3.04, "bonded": "C to 1 Ni and 2 Si; H to 1 Si"}}, "at_the_top": {"bonds_to_the_slab_Å": {"C1–Si(s)": [1.91, 1.91], "C1–Ni(s)": [2.02], "H2–Si(s)": [1.57]}, "bader_charge_e": -1.98, "bader_charges_e": {"C1": -1.54, "H2": -0.44}, "work_function_eV": {"clean": 4.74, "with_it": 4.94}, "d_band_centre_of_the_bonded_atoms_when_clean_eV": -2.67, "largest_move_of_a_slab_atom_Å": 0.36, "wavenumbers_cm-1": "727i 322 457 560 649 1652", "structure_Å": "C1 0.00 0.00 0.93; H2 1.63 -0.94 1.40; Ni(s) 0.42 -0.25 -1.03; Si(s) -1.38 -1.13 0.26; Si(s) 0.29 1.76 0.26; Si(s) 2.27 -1.31 0.01"}}, "run_times": ["a search for a fragment's poses with the learned potential PET-MAD (110 atoms): 177 s on 16 vCPUs (AMD EPYC).", "a search for a step's saddles with the learned potential PET-MAD (110 atoms): 492 s on 16 vCPUs (AMD EPYC).", "rev-vdW-DF2 search for a saddle and its ends in our DFT code, with the learned potential PET-MAD choosing the steps (110 atoms): 464 s on 16 vCPUs (AMD EPYC).", "rev-vdW-DF2 relaxation of a slab in our DFT code (108 atoms): 33 s on 16 vCPUs (AMD EPYC).", "rev-vdW-DF2 single point on a slab in our DFT code, with a search for lower electronic states, 3 runs (108 to 110 atoms): 17 to 323 s each on 16 vCPUs (AMD EPYC).", "r²SCAN+rVV10 single point on a slab in our DFT code, with a search for lower electronic states, 2 runs (108 to 110 atoms): 116 to 141 s each on 16 vCPUs (AMD EPYC).", "optB88-vdW single point on a slab in our DFT code, with a search for lower electronic states, 2 runs (108 to 110 atoms): 29 to 63 s each on 16 vCPUs (AMD EPYC).", "RPBE single point on a slab in our DFT code, with a search for lower electronic states, 2 runs (108 to 110 atoms): 36 to 67 s each on 16 vCPUs (AMD EPYC).", "searches for saddles and their ends with a learned potential, and not DFT (110 atoms): 19 s on one shared H100.", "rev-vdW-DF2 force constants of an adsorbate by finite differences in our DFT code (110 atoms): 150 s on 16 vCPUs (AMD EPYC)."]}